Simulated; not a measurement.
{"formula": "BaTa2O6", "space_group": "P4/mmm", "property": "band gap", "method": {"name": "HSE06, without phonons or spin–orbit coupling, but for the values that name the coupling", "program": "dft", "known_error": "In our tests on 25 oxides of early transition metals to which it gave 2 to 4 eV, HSE06 missed the measured gap, mostly an edge of absorption, by 0.4 eV on average, and was usually too wide."}, "notes": ["The change that spin–orbit coupling makes to the gap is from HSE06 made self-consistent with it."], "structure": {"cell": {"a": 3.966, "c": 8.086}, "sites": [["Ba", "1a", 0, 0, 0], ["Ta", "2h", 0.5, 0.5, 0.265], ["O", "1c", 0.5, 0.5, 0], ["O", "1d", 0.5, 0.5, 0.5], ["O", "4i", 0, 0.5, 0.243]], "relaxed_in": "r²SCAN", "starting_structure": "a calculated one from the Open Quantum Materials Database"}, "values": {"band_gap_eV": 3.66, "gap_type": "indirect", "valence_top_at": "M", "conduction_bottom_at": "Γ", "least_direct_gap_eV": 4.01, "least_direct_gap_at": "Γ", "band_gap_with_spin_orbit_eV": 3.61, "least_direct_gap_with_spin_orbit_eV": 3.87}, "measured": ["Measured on BaTa2O6 (orthorhombic): band gap 4.1 eV.", "Measured on BaTa2O6 (tetragonal, P4/mbm): band gap 3.8 eV."], "ground_state": {"method": "r²SCAN", "program": "dft", "energy_above_hull_meV_per_atom": 56, "band_gap_eV": 2.69, "band_gap_with_spin_orbit_eV": 2.63, "magnetic_order": "none"}, "notes_on_the_results": {"notes": ["The remaining notes are on the crystal's structure and ground state.", "The crystal lies 56 meV per atom above another structure of this formula, one built by analogy with a form of BaNb₂O₆, in space group Pbam."]}, "run_times": {"this_property": ["HSE06 single point with band energies (9 atoms, 64 k-points, bands at 2 k-points): 18 s on 16 vCPUs (AMD EPYC).", "HSE06 single point (9 atoms, 36 k-points): 8 s on 16 vCPUs (AMD EPYC).", "HSE06+SOC single point (9 atoms, 36 k-points): 24 s on 16 vCPUs (AMD EPYC).", "Together these used 13 vCPU-minutes."]}}